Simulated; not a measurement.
{"formula": "BaZn(BO3)F", "space_group": "P-6", "property": "quasiparticle band gap", "method": {"name": "G₀W₀ from r²SCAN with the DFT code's correction for the incomplete basis and the self-energy's off-diagonal terms, without phonons or spin–orbit coupling, but for the values that name the coupling", "program": "The DFT code, with the basis correction and the off-diagonal terms from", "known_error": "In our tests on 8 compounds of Zn, G₀W₀ from r²SCAN with the basis correction and the self-energy's diagonal alone missed 4 measured band gaps by 0.3 eV on average (by 11% in the median) and by 0.6 at worst, and was too wide in 3 and too narrow in 1. It lay from 0.13 eV below to 1.20 eV above the 4 measured optical gaps, which excitons can lower, and differed from them by 18% in the median. Spin–orbit coupling was included in those tests. This record also has the off-diagonal terms, which usually narrow the gaps of Zn's oxides. With them and with spin–orbit coupling, in 3 compounds of Zn, G₀W₀ from r²SCAN missed 3 measured band gaps by 0.2 eV on average (by 9% in the median) and by 0.3 at worst, and was too wide in 2 and too narrow in 1."}, "notes": ["For the gap with spin–orbit coupling, each band edge is moved as the coupling moves it in r²SCAN.", "Excitons absorb light below this gap: by some tens of meV in a covalent semiconductor, by up to several tenths of an eV in an oxide, and by 1 to 4 eV where molecular ions or separate groups, such as NO₂⁻ or VO₄³⁻, hold them."], "structure": {"cell": {"a": 5.062, "c": 4.294}, "sites": [["Ba", "1a", 0, 0, 0], ["Zn", "1d", "1/3", "2/3", 0.5], ["B", "1f", "2/3", "1/3", 0.5], ["O", "3k", 0.3837, 0.074, 0.5], ["F", "1c", "1/3", "2/3", 0]], "relaxed_in": "r²SCAN", "starting_structure": "a measured one from the Crystallography Open Database"}, "values": {"band_gap_eV": 6.59, "gap_type": "indirect", "valence_top_at": "K", "conduction_bottom_at": "Γ", "least_direct_gap_eV": 7.3, "least_direct_gap_at": "Γ", "numerical_error_eV": 0.27, "quasiparticle_weight_at_valence_top": 0.79, "quasiparticle_weight_at_conduction_bottom": 0.86, "gap_between_the_same_states_in_r²SCAN_eV": 4.25, "gap_between_the_same_states_with_bare_exchange_eV": 14.0, "band_gap_with_spin_orbit_eV": 6.58, "least_direct_gap_with_spin_orbit_eV": 7.29}, "measured": ["Measured: optical gap 5.56 eV (UV cut-off)."], "ground_state": {"method": "r²SCAN", "program": "dft", "energy_above_hull_meV_per_atom": 8, "band_gap_eV": 4.25, "magnetic_order": "none"}, "notes_on_the_results": {"notes": ["On 80 k-points, with the screening and the empty bands cut off at 100 eV, G₀W₀'s gap is an unconverged 5.98 eV between the two states that form the edges with the basis correction, but before the bands mix. Extrapolating the mesh, from 48 and 80 points, changes that by −0.01 eV. The DFT code's own correction for the incomplete basis, taken from two further runs on that finer mesh, one without it and one with it and with the program's own choice of bands and screening cutoff, changes it by +0.67 eV. The self-energy's off-diagonal terms, which let the bands mix, are from one more run on that mesh, and change the gap by −0.05 eV. An edge lies between the mesh's points, where the correction is interpolated. The numerical error is about ±0.27 eV, mostly from the basis. The basis's share of that error isn't measured for this crystal, but is taken as 40% of the correction, and at least 0.25 eV. That of the mixing isn't estimated, and is left out.", "Where r²SCAN mixes Zn's filled 3d levels into the valence top, the off-diagonal terms can undo part of that and raise the top, though no second code has checked by how much.", "The weights Z, the gaps between the same states and any remark on the bands' order are for the states before they mix.", "The compact d levels of Zn converge very slowly with the basis in GW, so where they form a band edge, the gap rests on the DFT code's correction for that basis, and may be off by a few tenths of an eV. Its accuracy isn't established for Zn, where the error may be larger.", "Spin–orbit coupling changes r²SCAN's gap by under 0.02 eV.", "The quasiparticle equation is linearised, but for the off-diagonal terms' effect, which is the difference between its roots with and without them. The weights Z are from the runs without the basis correction.", "The DFT code gives the quasiparticle levels and their correction for the basis, and our own scripts extrapolate them in k-points and interpolate them onto a denser mesh of k-points."]}, "run_times": {"this_property": ["G₀W₀@r²SCAN quasiparticle energies with their ground state, 2 runs (7 atoms, 241 bands, 100 eV screening cutoff): 10 s (48 k-points) and 14 s (80 k-points) on 4 vCPUs (AMD EPYC).", "r²SCAN single point with band energies (7 atoms, 150 k-points, bands at 8 k-points): 4 s on 4 vCPUs (Intel Xeon 6975P-C).", "G₀W₀@r²SCAN quasiparticle energies without the basis correction, with their ground state (7 atoms, 80 k-points, 241 bands, 100 eV screening cutoff): 60 s on 4 vCPUs (Intel Xeon).", "G₀W₀@r²SCAN quasiparticle energies with the basis correction, with their ground state (7 atoms, 80 k-points, 162 bands, 100 eV screening cutoff): 61 s on 4 vCPUs (Intel Xeon).", "G₀W₀@r²SCAN quasiparticle energies with the basis correction and off-diagonal terms, with their ground state (7 atoms, 80 k-points, 162 bands, 100 eV screening cutoff): 51 s on 4 vCPUs (Intel Xeon).", "r²SCAN+SOC single point with band energies (7 atoms, 150 k-points, with a search for the band edges over many further k-points): 6 s on 16 vCPUs (AMD EPYC).", "Together these used 15 vCPU-minutes."]}}